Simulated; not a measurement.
{"formula": "SrF2", "space_group": "Fm-3m", "property": "band gap under pressure", "method": {"name": "r²SCAN, from cells of slightly less and more volume with the shape and atoms relaxed, at 0 K", "program": "dft", "known_error": "In our tests of r²SCAN on nine mostly stiff crystals without moments, the gap's dE/d ln V was on average 1.0 eV from the measured one and its dE/dP 7 meV per GPa, though a soft crystal's error per GPa can be many times that."}, "notes": ["The remaining notes are on the crystal's structure and ground state.", "The gap of a halide in r²SCAN is typically 25 to 35% too narrow, by our tests."], "values": {"gap_slope_with_pressure_meV_per_GPa": 73.6, "gap_slope_with_log_volume_eV": -5.48, "least_direct_gap_slope_with_log_volume_eV": -5.36, "hydrostatic_bulk_modulus_GPa": 74.4}, "measured": ["The measured bulk modulus is 71.4 GPa, at 298 K, by ultrasonic pulse superposition, on a single crystal (Jones, thesis, 1976).", "Crystals usually soften as they warm, so a modulus that is measured at room temperature tends to lie below the true one at 0 K.", "Measured: bulk modulus 70 GPa (fluorite).", "Measured: bulk modulus 67 GPa.", "Measured: bulk modulus 71.37 GPa (fluorite, 298 K, adiabatic, ultrasonic pulse)."], "structure": {"cell": {"a": 5.791}, "sites": [["Sr", "4a", 0, 0, 0], ["F", "8c", 0.25, 0.25, 0.25]], "relaxed_in": "r²SCAN", "starting_structure": "a measured one from the Crystallography Open Database"}, "ground_state": {"method": "r²SCAN", "program": "dft", "energy_above_hull_meV_per_atom": 0, "band_gap_eV": 7.6, "magnetic_order": "none"}, "notes_on_the_results": {"notes": ["With 2% less and more volume (steps of 0.02 in ln V), and the shape and atoms relaxed, the pressure changes by +1.56 and −1.42 GPa, which is a bulk modulus of 74.4 GPa.", "The r²SCAN gap changes by +110 meV when squeezed and by −109 meV when stretched, so dE/d ln V is −5.48 eV and dE/dP is 73.6 meV per GPa.", "The least direct gap changes by +108 meV when squeezed and by −107 meV when stretched, so its dE/d ln V is −5.36 eV and its dE/dP is 72.0 meV per GPa."]}, "run_times": {"this_property": ["r²SCAN relaxation in a fixed cell, 3 runs (3 atoms, 9×9×9 k-mesh, 1 step): 1 to 2 s each on 4 vCPUs, summing to 4 s.", "r²SCAN single point with band energies, 3 runs (3 atoms, 6×6×6 k-mesh, bands at 33 k-points): 1 s each on 4 vCPUs (AMD EPYC), summing to 3 s.", "Together these used 28 vCPU-seconds."]}}